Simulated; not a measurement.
{"material": "amorphous Zr₆₀Ta₂₃Ge₁₇ oxide", "family": "optical oxide films and glasses", "design": {"base": "Zr", "second": "Ta", "second_percent": 23, "third": "Ge", "third_percent": 17, "fourth": null, "fourth_percent": 0}, "nominal_atomic_percent": {"Ge": 5.46, "O": 67.9, "Ta": 7.38, "Zr": 19.26}, "method": "The learned potential PET-MAD-S 1.6 cooled 6 melts of about 99 atoms (starting temperature 3300 to 4200 K) at 73 to 260 K/ps, with its pressure corrected to DFT's, to 45% of their starting temperature, and then to 300 K in a few ps. r²SCAN+rVV10 then relaxed each glass's atoms and volume at 0 K. Springs kept the hot anions from pairing. So fast a quench leaves more disorder than a real glass has, and the composition may really crystallise or unmix. VASP then calculated the cells in r²SCAN+rVV10 at one k-point, without spin. A learned potential proposes how the ions follow a strain or a field, and directions in which it slides are pinned. That can leave one cell's modulus a fifth too high. The moduli are Voigt's averages, an upper bound. Neighbours are counted within 1.32 times the cation's usual distance to its three nearest anions, and their means are over the cations. The mean bond length averages each kind of bond's median. The formation energy is from the elements' crystals and molecules, with no correction. The electrons' responses are plain r²SCAN's. The spectrum is of independent electrons on a finer mesh, with the empty bands raised by HSE06's shift. Tauc's line is fitted where α is 30,000 to 200,000 per cm, and no gap is given where it ends well below the cells' lowest transitions. The index is at 633 nm, from ε∞ in a finite field, with that spectrum's dispersion.", "check_against_measurements": {"summary": "Against measurements on dense films and bulk glasses of oxides and oxynitrides, this method's mean error, and its root-mean-square error in a change, were: density 1% low and 5% (45 cases); Young's modulus 18% low and 21% (29 cases); index 1% high and 3% (34 cases); dielectric constant κ 3% low and 37% (76 cases); Tauc gap 13% low and 23% (31 cases, and 1 with no value). Over amorphous materials of all sorts, they were 1% high and 2% for 50 bond lengths, and 1% high and 13% for 53 coordination numbers. No formation energy or thermal conductivity was compared.", "properties": {"density": {"bar": "met", "least_change_taken_as_resolved": "12%"}, "Young's modulus": {"bar": "missed, with an error in a change of 21% (23% among films), against a bar of 11% and 64% for predicting no change", "least_change_taken_as_resolved": "26%"}, "refractive index": {"bar": "missed, with an error in a change of 4.1% among films, against a bar of 3.5% and 19% for predicting no change", "least_change_taken_as_resolved": "7%"}, "dielectric constant κ": {"bar": "missed, with an error in a change of 37% (45% among films), against a bar of 15% and 90% for predicting no change", "least_change_taken_as_resolved": "57%"}, "Tauc gap": {"bar": "missed, with an error in a change of 23%, against a bar of 9% and 39% for predicting no change", "least_change_taken_as_resolved": "26%"}, "mean bond length": {"bar": "missed, with an error in a change of 2.7% among films, against a bar of 2% and 22% for predicting no change", "least_change_taken_as_resolved": "4%"}, "mean coordination number": {"bar": "missed, with an error in a change of 13% (15% among films), against a bar of 10% and 69% for predicting no change", "least_change_taken_as_resolved": "17%"}}}, "known_limit": "In the comparison with measurements, five of nine films with much La or Zr had a calculated κ of 1.6 to 1.8 times the measured one, though two of LaLuO₃ had a third too little. So a rise in κ that comes from adding either may not be real.", "density_g_per_cm3": {"mean": 5.909, "standard_error": 0.061, "cells": 6}, "youngs_modulus_gpa": {"mean": 115.41, "standard_error": 3.719, "cells": 5}, "refractive_index": {"mean": 2.1, "standard_error": 0.009, "cells": 4}, "static_dielectric_constant": {"mean": 19.784, "standard_error": 0.55, "cells": 4}, "tauc_gap_ev": {"mean": 4.973, "standard_error": 0.048, "cells": 4}, "mean_coordination": {"mean": 5.968, "standard_error": 0.058, "cells": 6}, "mean_bond_length_angstrom": {"mean": 2.057, "standard_error": 0.004, "cells": 6}, "formation_energy_ev_per_atom": {"mean": -3.177, "standard_error": 0.01, "cells": 6}, "neighbours": {"Ge": {"O": {"number": 4.312, "median_distance_angstrom": 1.773}}, "O": {"Ge": {"number": 0.343, "median_distance_angstrom": 1.773}, "Ta": {"number": 0.639, "median_distance_angstrom": 1.976}, "Zr": {"number": 1.838, "median_distance_angstrom": 2.138}}, "Ta": {"O": {"number": 5.841, "median_distance_angstrom": 1.976}}, "Zr": {"O": {"number": 6.482, "median_distance_angstrom": 2.138}}}, "spectrum": {"note": "Near and below the gap it includes the defect states that so fast a quench leaves.", "photon_energy_ev": [4.0, 4.5, 5.0, 5.5, 6.0, 6.5, 7.0, 7.5, 8.0], "epsilon_2": [0.0, 0.0, 0.046, 0.594, 2.007, 3.775, 4.986, 5.453, 5.367]}, "notes_on_the_results": {"remarks": ["1 of the 6 melts showed Bragg peaks at first, and ended amorphous only when cooled again, faster.", "Cell 3 gave no elastic constants. They came out unstable, which this method's noise can cause.", "HSE06's highest filled and lowest empty levels at Γ, which may be a defect's, lie 5.15, 4.81, 4.73, 4.69 eV apart in the cells. It puts the six levels on each side of the gap 1.11 eV further apart, on average, than r²SCAN does.", "Tauc's line is fitted to the cells' mean r²SCAN spectrum of independent electrons, raised by that much, where α is 30,000 to 200,000 cm⁻¹. α first reaches 10,000 cm⁻¹ at 5.15 eV and 100,000 cm⁻¹ at 5.65 eV.", "The cells' own indices are 2.089, 2.083, 2.123, 2.105, and those cells' mean density is 5.906 g/cm³."]}, "run_times": ["melt and quench on the learned potential PET-MAD-S 1.6 (with VASP's single points, to correct its pressure), 6 runs (96 to 100 atoms): 4,775 to 8,929 s each on 4 vCPUs (AMD EPYC).", "r²SCAN+rVV10 relaxation in VASP, 6 runs (96 to 100 atoms): 507 to 1,644 s each on 16 vCPUs (AMD EPYC, Intel Xeon).", "r²SCAN response to a field in VASP, 4 runs (96 to 100 atoms): 1,630 to 2,508 s each on 16 vCPUs (AMD EPYC).", "r²SCAN+rVV10 force constants in VASP, 4 runs (96 to 100 atoms): 799 to 892 s each on 16 vCPUs (AMD EPYC).", "r²SCAN+rVV10 elastic constants in VASP, 5 runs (96 to 100 atoms): 1,342 to 2,136 s each on 16 vCPUs (AMD EPYC, Intel Xeon).", "HSE06 levels in VASP, 4 runs (96 to 100 atoms): 209 to 382 s each on 16 vCPUs (AMD EPYC).", "r²SCAN optical spectrum in VASP, 4 runs (96 to 100 atoms): 562 to 1,004 s each on 16 vCPUs (AMD EPYC, Intel Xeon).", "r²SCAN+rVV10 elastic constants in VASP, with no result: 2,129 s on 16 vCPUs (AMD EPYC)."]}